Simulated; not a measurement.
{"formula": "Ta4CoRh", "space_group": "P4/mcc", "property": "orbital make-up of the electronic states", "method": {"name": "r²SCAN, with Löwdin's projections of the states", "program": "our DFT code", "known_error": "In our tests on 61 crystals, our DFT code and VASP agreed within 0.05 eV on a centre and 1 point on a share nine times in ten, but another choice of orbitals often changes a share by 10 to 60% of itself, and typically moves a centre by 0.1 eV, or by 0.3 for an early metal's d and 0.7 for a metal's p."}, "notes": ["Our DFT code projects the states on free atoms' orbitals, made orthogonal by Löwdin's method, and our own script averages over energy, so counts and shares are approximate.", "A shell's centre is the mean energy of the middle 80% of its filled states, over all its element's atoms, and its marks are the means around their 10% and 90% points. Its count includes its share of the bonds, so a formally empty shell has one too.", "Energies are from the Fermi level, and states are counted down to −12 eV, or −17 for Ta 5d. A shell may have gaps between its marks, so its centre is a mean and needn't be a level. Weight in a distant band can pull a mark far out, and the centre too.", "Densities of states are of both spins, and are converged to about 5%, except beside narrow peaks and in dips. Those at the Fermi level are averaged over about 0.1 eV, so beside a steep edge they take in its tail.", "The rest of the states lies in shells that aren't named, such as most elements' outer s, or in no orbital, as between the atoms. Most metals' empty p shells aren't projected on, so their neighbours' counts and shares take in part of that weight.", "These states are calculated without spin–orbit coupling, which would split Ta 5d.", "The remaining notes are on the crystal's structure and ground state.", "r²SCAN puts the magnetic metals Cr, Fe and Co too low in energy beside many of their compounds, so one that has been made can seem unstable, most of all where that element is among its competing phases."], "structure": {"cell": {"a": 6.181, "c": 5.069}, "sites": [["Ta", "8m", 0.151, 0.3324, 0], ["Co", "2a", 0, 0, 0.25], ["Rh", "2c", 0.5, 0.5, 0.25]], "relaxed_in": "r²SCAN", "starting_structure": "a calculated one from the Alexandria database"}, "values": {"filled_shells": {"Ta 5d": {"electrons_per_atom": 4.0, "centre_eV": -2.22, "lower_mark_eV": -4.7, "upper_mark_eV": -0.4}, "Co 3d": {"electrons_per_atom": 7.8, "centre_eV": -2.3, "lower_mark_eV": -3.7, "upper_mark_eV": -0.8}, "Rh 4d": {"electrons_per_atom": 8.2, "centre_eV": -3.57, "lower_mark_eV": -5.3, "upper_mark_eV": -1.3}}, "states_at_the_fermi_level_per_eV_per_atom": 0.67, "mean_states_per_eV_per_atom_in_ranges_from_the_fermi_level": {"−1.5 to 0 eV": 1.14, "−0.3 to 0 eV": 0.85, "0 to 0.3 eV": 0.67, "0 to 1.5 eV": 0.78}, "shares_at_the_fermi_level_percent": {"Ta 5d": 70, "Co 3d": 10, "Rh 4d": 6, "the rest": 14}, "states_at_the_fermi_level_per_eV_per_atom_of_its_element": {"Ta 5d": 0.7, "Co 3d": 0.42, "Rh 4d": 0.23}}, "ground_state": {"method": "r²SCAN", "program": "our DFT code", "energy_above_hull_meV_per_atom": 55, "magnetic_order": "none"}, "notes_on_the_results": {"notes": ["Within 1.5 eV of the Fermi level the density of states, per eV and atom and averaged over about 0.1 eV, is highest (1.50) at −0.85 eV. Within 1.5 eV of the Fermi level it is lowest (0.65) at +0.10 eV."]}, "run_times": {"this_property": ["Our DFT code, r²SCAN single point with density of states (12 atoms, 252 k-points, 1,573-point k-mesh for the density of states): 22 s on 16 vCPUs (Intel Xeon)."]}}